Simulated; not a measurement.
{"series": "on β-Si₃N₄(0001) with 6.0 NH₂ and 6.0 NH per nm²: Hf(NMe₂)₄ loses one NMe₂ after another, the first as it arrives from the gas", "what_changes": "the number of ligands already lost", "about": "These values are gathered from the members' own records, and the series may have further members that aren't given here. A pair of members is compared in the methods that have both. The methods disagree on it if two put it in opposite orders, each by more than any stated margin, and it's otherwise too close to tell if one is within that margin. Signs are counted likewise. A percentage is null where the mean size is within the margin. Agreement between methods doesn't show that they're right.", "quantities": [{"quantity": "the barrier from the lowest earlier minimum on the surface to the saddle, in eV", "methods_and_checks": ["Plane-wave PAW DFT on slabs in the DFT code, with no zero-point terms. A learned potential proposed the structures, r²SCAN+rVV10 converged them, and any other method is a single point on those. This sort of step missed our check against measurements. Against 4 measured apparent activation energies, of silanes with silica's OH and of water with Al–CH₃, with zero-point terms added, r²SCAN+rVV10 was off by 0.27 eV on average (31% of their mean size), and too low in 2. On the same structures the error was 0.26 eV (30%) in HSE06-D3(BJ), 0.28 eV (33%) in rev-vdW-DF2, 0.48 eV (56%) in RPBE. Of 5 differences over 0.3 eV between those cases, r²SCAN+rVV10 had the right sign in 3, and was off by 0.45 eV (55%) on average. One reference was measured in supercritical CO₂, and one is our slope through two measured rates. No barrier of a metal precursor, or on a nitride, was checked. As a rough test of energies, one molecule's ligand exchanges in r²SCAN+rVV10 released this share of a whole cycle's measured heat, which includes the film's condensation: 72% for Al₂O₃. RPBE has no dispersion term, so can put a state that dispersion binds, as it does a large adsorbed molecule, far too high. The methods' agreement is therefore also counted without it."], "members": [{"member": "0", "r²SCAN+rVV10": 0.75, "HSE06-D3(BJ)": 0.75, "rev-vdW-DF2": 0.8, "RPBE": 1.36, "ωB97M-V": 0.85}, {"member": "1", "r²SCAN+rVV10": 0.65, "HSE06-D3(BJ)": 0.69, "rev-vdW-DF2": 0.66, "RPBE": 0.82, "ωB97M-V": 0.73}], "agreement": {"margin": 0.03, "all methods but RPBE": {"on_each_member's_sign": {"agree": 2, "disagree": 0}, "on_each_pair's_order": {"agree": 1, "disagree": 0}}, "all methods": {"on_each_member's_sign": {"agree": 2, "disagree": 0}, "on_each_pair's_order": {"agree": 1, "disagree": 0}}, "HSE06-D3(BJ) against r²SCAN+rVV10": {"on_each_member's_sign": {"agree": 2, "disagree": 0}, "on_each_pair's_order": {"agree": 1, "disagree": 0}, "mean_difference": 0.02, "mean_absolute_difference_as_percent_of_the_mean_size": 2.9, "mean_absolute_difference_in_changes_between_members_as_percent_of_their_mean_size": 40.0}, "rev-vdW-DF2 against r²SCAN+rVV10": {"on_each_member's_sign": {"agree": 2, "disagree": 0}, "on_each_pair's_order": {"agree": 1, "disagree": 0}, "mean_difference": 0.03, "mean_absolute_difference_as_percent_of_the_mean_size": 4.3, "mean_absolute_difference_in_changes_between_members_as_percent_of_their_mean_size": 40.0}, "ωB97M-V against r²SCAN+rVV10": {"on_each_member's_sign": {"agree": 2, "disagree": 0}, "on_each_pair's_order": {"agree": 1, "disagree": 0}, "mean_difference": 0.09, "mean_absolute_difference_as_percent_of_the_mean_size": 12.9, "mean_absolute_difference_in_changes_between_members_as_percent_of_their_mean_size": 20.0}, "RPBE against r²SCAN+rVV10": {"on_each_member's_sign": {"agree": 2, "disagree": 0}, "on_each_pair's_order": {"agree": 1, "disagree": 0}, "mean_difference": 0.39, "mean_absolute_difference_as_percent_of_the_mean_size": 55.7, "mean_absolute_difference_in_changes_between_members_as_percent_of_their_mean_size": 440.0}}}, {"quantity": "the largest rise on the whole way from the reactants to the products, any desorption included, in eV", "methods_and_checks": ["Plane-wave PAW DFT on slabs in the DFT code, with no zero-point terms. A learned potential proposed the structures, r²SCAN+rVV10 converged them, and any other method is a single point on those. This sort of step missed our check against measurements. Against 4 measured apparent activation energies, of silanes with silica's OH and of water with Al–CH₃, with zero-point terms added, r²SCAN+rVV10 was off by 0.27 eV on average (31% of their mean size), and too low in 2. On the same structures the error was 0.26 eV (30%) in HSE06-D3(BJ), 0.28 eV (33%) in rev-vdW-DF2, 0.48 eV (56%) in RPBE. Of 5 differences over 0.3 eV between those cases, r²SCAN+rVV10 had the right sign in 3, and was off by 0.45 eV (55%) on average. One reference was measured in supercritical CO₂, and one is our slope through two measured rates. No barrier of a metal precursor, or on a nitride, was checked. As a rough test of energies, one molecule's ligand exchanges in r²SCAN+rVV10 released this share of a whole cycle's measured heat, which includes the film's condensation: 72% for Al₂O₃. RPBE has no dispersion term, so can put a state that dispersion binds, as it does a large adsorbed molecule, far too high. The methods' agreement is therefore also counted without it."], "members": [{"member": "0", "r²SCAN+rVV10": 0.75, "HSE06-D3(BJ)": 0.75, "rev-vdW-DF2": 0.8, "RPBE": 1.95, "ωB97M-V": 0.85}, {"member": "1", "r²SCAN+rVV10": 0.79, "HSE06-D3(BJ)": 0.73, "rev-vdW-DF2": 0.71, "RPBE": 0.82, "ωB97M-V": 0.86}], "agreement": {"margin": 0.03, "all methods but RPBE": {"on_each_member's_sign": {"agree": 2, "disagree": 0}, "on_each_pair's_order": {"agree": 0, "disagree": 1}}, "all methods": {"on_each_member's_sign": {"agree": 2, "disagree": 0}, "on_each_pair's_order": {"agree": 0, "disagree": 1}}, "HSE06-D3(BJ) against r²SCAN+rVV10": {"on_each_member's_sign": {"agree": 2, "disagree": 0}, "on_each_pair's_order": {"agree": 0, "disagree": 0, "too_close_to_tell": 1}, "mean_difference": -0.03, "mean_absolute_difference_as_percent_of_the_mean_size": 3.9, "mean_absolute_difference_in_changes_between_members_as_percent_of_their_mean_size": 150.0}, "rev-vdW-DF2 against r²SCAN+rVV10": {"on_each_member's_sign": {"agree": 2, "disagree": 0}, "on_each_pair's_order": {"agree": 0, "disagree": 1}, "mean_difference": -0.015, "mean_absolute_difference_as_percent_of_the_mean_size": 8.4, "mean_absolute_difference_in_changes_between_members_as_percent_of_their_mean_size": 325.0}, "ωB97M-V against r²SCAN+rVV10": {"on_each_member's_sign": {"agree": 2, "disagree": 0}, "on_each_pair's_order": {"agree": 0, "disagree": 0, "too_close_to_tell": 1}, "mean_difference": 0.085, "mean_absolute_difference_as_percent_of_the_mean_size": 11.0, "mean_absolute_difference_in_changes_between_members_as_percent_of_their_mean_size": 75.0}, "RPBE against r²SCAN+rVV10": {"on_each_member's_sign": {"agree": 2, "disagree": 0}, "on_each_pair's_order": {"agree": 0, "disagree": 1}, "mean_difference": 0.615, "mean_absolute_difference_as_percent_of_the_mean_size": 79.9, "mean_absolute_difference_in_changes_between_members_as_percent_of_their_mean_size": 2925.0}}}, {"quantity": "the reaction energy, in eV", "methods_and_checks": ["Plane-wave PAW DFT on slabs in the DFT code, with no zero-point terms. A learned potential proposed the structures, r²SCAN+rVV10 converged them, and any other method is a single point on those. This sort of step missed our check against measurements. Against 4 measured apparent activation energies, of silanes with silica's OH and of water with Al–CH₃, with zero-point terms added, r²SCAN+rVV10 was off by 0.27 eV on average (31% of their mean size), and too low in 2. On the same structures the error was 0.26 eV (30%) in HSE06-D3(BJ), 0.28 eV (33%) in rev-vdW-DF2, 0.48 eV (56%) in RPBE. Of 5 differences over 0.3 eV between those cases, r²SCAN+rVV10 had the right sign in 3, and was off by 0.45 eV (55%) on average. One reference was measured in supercritical CO₂, and one is our slope through two measured rates. No barrier of a metal precursor, or on a nitride, was checked. As a rough test of energies, one molecule's ligand exchanges in r²SCAN+rVV10 released this share of a whole cycle's measured heat, which includes the film's condensation: 72% for Al₂O₃. RPBE has no dispersion term, so can put a state that dispersion binds, as it does a large adsorbed molecule, far too high. The methods' agreement is therefore also counted without it."], "members": [{"member": "0", "r²SCAN+rVV10": -0.65, "HSE06-D3(BJ)": -0.75, "rev-vdW-DF2": -0.46, "RPBE": 0.68, "ωB97M-V": -0.79}, {"member": "1", "r²SCAN+rVV10": 0.4, "HSE06-D3(BJ)": 0.31, "rev-vdW-DF2": 0.3, "RPBE": -0.48, "ωB97M-V": 0.41}], "agreement": {"margin": 0.03, "all methods but RPBE": {"on_each_member's_sign": {"agree": 2, "disagree": 0}, "on_each_pair's_order": {"agree": 1, "disagree": 0}}, "all methods": {"on_each_member's_sign": {"agree": 0, "disagree": 2}, "on_each_pair's_order": {"agree": 0, "disagree": 1}}, "HSE06-D3(BJ) against r²SCAN+rVV10": {"on_each_member's_sign": {"agree": 2, "disagree": 0}, "on_each_pair's_order": {"agree": 1, "disagree": 0}, "mean_difference": -0.095, "mean_absolute_difference_as_percent_of_the_mean_size": 18.1, "mean_absolute_difference_in_changes_between_members_as_percent_of_their_mean_size": 1.0}, "rev-vdW-DF2 against r²SCAN+rVV10": {"on_each_member's_sign": {"agree": 2, "disagree": 0}, "on_each_pair's_order": {"agree": 1, "disagree": 0}, "mean_difference": 0.045, "mean_absolute_difference_as_percent_of_the_mean_size": 27.6, "mean_absolute_difference_in_changes_between_members_as_percent_of_their_mean_size": 27.6}, "ωB97M-V against r²SCAN+rVV10": {"on_each_member's_sign": {"agree": 2, "disagree": 0}, "on_each_pair's_order": {"agree": 1, "disagree": 0}, "mean_difference": -0.065, "mean_absolute_difference_as_percent_of_the_mean_size": 14.3, "mean_absolute_difference_in_changes_between_members_as_percent_of_their_mean_size": 14.3}, "RPBE against r²SCAN+rVV10": {"on_each_member's_sign": {"agree": 0, "disagree": 2}, "on_each_pair's_order": {"agree": 0, "disagree": 1}, "mean_difference": 0.225, "mean_absolute_difference_as_percent_of_the_mean_size": 210.5, "mean_absolute_difference_in_changes_between_members_as_percent_of_their_mean_size": 210.5}}}]}